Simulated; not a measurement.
{"material": "amorphous SiO₂/largely crystalline HfO₂ with an oxide layer of 75% Sr and 25% Lu", "family": "dipole layers between amorphous silica and largely crystalline hafnia", "design": {"dopant": "Sr", "codopant": "Lu", "share": 25}, "added_cations_1e14_per_cm2": {"Lu": 1.81, "Sr": 5.44}, "method": "Learned potentials made this structure. NEP89 quenched the two films, and PET-MAD relaxed them, and then, with every mass set to 25 u, melted the middle of the stack at 5000 K, held it at 3200 K for 4.5 ps, cooled it to 1400 K in 9 ps and then to 100 K, and relaxed it. r²SCAN at 500 eV (PAW, Γ point, dipole correction) then relaxed it for up to 12 steps, towards 0.12 eV/Å. Atoms tagged 0 stayed where the potentials put them, and those tagged 2 moved as one body. The undoped stacks' and crystalline oxides' values were calculated beforehand in the DFT code, with the same PAW files. A threshold shift is the vacuum step of a blank, which is the same stack with a layer of HfO₂, less this stack's.", "check_against_measurements": "This method missed its check: for six elements, differences between mean shifts were 0.32 V off, where 0.25 was allowed and predicting no change gives 0.44. That supports a large change's direction, and not its size. The other quantities are unchecked. No measured shift was compared for Lu. Measured with Sr alone, in other stacks: the most negative of five caps of unknown dose (Kirsch et al., Applied Physics Letters, 2008), whose shifts were 0.25 to 0.6 V in size (Sivasubramani et al., VLSI Symposium 2007).", "limits": "There is no silicon channel, gate metal or fixed charge, and the layer was put at the interface by hand. The potentials have no explicit long-range electrostatics. PET-MAD's energies favour large dipoles more than r²SCAN's do, so it probably exaggerates differences between layers. The slab's free faces can set its gap. The melt's height is fixed by an assumed volume for each oxide, which the added thickness mostly repeats.", "note": "This is one small glass. Its step scatters from glass to glass by 0.6 to 1.2 V, depending on the layer, so only the mean of many is a prediction. A state's shares are as the DFT code divides it among the atoms, and another division would give other shares.", "zero_of_the_shifts": "The blank only adds HfO₂ to HfO₂, which should shift nothing, yet its vacuum step lies 0.26 ± 0.05 V from that of the stack with no layer, for an unknown cause. So the zero of these shifts is unsure by about that much, and those from the blank were mostly more negative than the measured ones.", "threshold_shift_of_all_cells_V": {"mean": -1.041, "standard_error": 0.085, "cells": 128, "mean_from_the_stack_with_no_layer": -0.776}, "r2SCAN": {"vacuum_step_hafnia_less_silica_eV": -0.551, "slab_gap_eV": 4.101, "highest_filled_state_shares": {"O": 0.92, "Si": 0.0, "Hf": 0.04, "Lu": 0.01, "Sr": 0.03}, "lowest_empty_state_shares": {"O": 0.67, "Si": 0.13, "Hf": 0.02, "Lu": 0.03, "Sr": 0.15}, "threshold_shift_V": -1.151, "largest_force_left_eV_per_angstrom": 0.087, "dopants": {"Lu": {"effective_coordination_number": 5.23, "oxygen_bond_angstrom": 2.193, "share_of_its_oxygens_on_Si": 0.5, "share_of_its_oxygens_on_Hf": 0.5}, "Sr": {"effective_coordination_number": 5.1, "oxygen_bond_angstrom": 2.504, "share_of_its_oxygens_on_Si": 0.55, "share_of_its_oxygens_on_Hf": 0.45}}, "Si_O_Si_bridges": 43, "oxygens_on_one_Si": 10, "O_O_bonds": 0}, "structure_from_the_learned_potentials": {"cell_angstrom": [10.5, 10.5, 29.0], "elements": "O O O O O Si Si Si Si O Si Si O O O O O O O O Si Si O O Si Si O O O O Si O O Si Si O O Si O O Si Si Si Si O Si O O O O O O Si Si O O O Si O O O O O Si O O O O O Si O O Hf O Hf Hf Hf Hf O O O O O O O O O O O Hf O O O O O O O O O O O O O O Hf Hf Hf O O O O O Hf Hf Hf O O O O O Hf Hf Hf Hf Hf Hf O Hf O Hf Hf O O O O O Hf Hf O O Hf O O O O Lu Sr Sr Sr O O O O O Sr O Sr Sr O Lu O", "tags": "01101001111001001110010101100011110000111111101110000111000000000011100122111121112121122122212112121221121221212121121212212222112211112122211211111111111111111", "positions_angstrom": [[1.5, 6.109, 8.569], [9.116, 3.495, 13.146], [0.246, 2.15, 11.531], [9.453, 1.032, 5.242], [0.817, 10.046, 11.181], [4.208, 8.184, 6.247], [9.647, 2.476, 6.037], [8.604, 8.187, 12.621], [0.848, 8.436, 11.293], [4.099, 9.396, 10.762], [8.056, 4.737, 9.491], [3.072, 6.487, 8.436], [7.533, 4.379, 7.938], [8.517, 8.618, 14.124], [8.498, 3.562, 5.623], [2.8, 2.696, 7.561], [2.118, 1.454, 9.8], [2.526, 1.068, 12.352], [5.12, 7.109, 11.898], [9.347, 2.106, 7.6], [7.524, 4.675, 6.352], [9.219, 2.749, 11.747], [7.769, 8.031, 7.681], [2.863, 6.719, 15.646], [6.704, 9.218, 7.71], [0.037, 6.691, 8.868], [8.101, 9.299, 11.534], [3.265, 4.152, 5.477], [8.193, 6.123, 5.967], [9.105, 8.671, 5.441], [1.416, 1.047, 11.199], [6.094, 4.852, 12.904], [8.942, 0.527, 9.758], [2.028, 5.355, 16.075], [9.963, 10.041, 5.753], [0.976, 9.902, 5.234], [5.645, 8.907, 6.526], [2.952, 1.328, 8.426], [6.28, 0.546, 10.634], [3.341, 9.41, 13.987], [6.425, 6.014, 11.846], [3.851, 7.794, 11.109], [7.861, 0.265, 10.952], [3.232, 0.507, 13.736], [9.392, 5.677, 9.385], [2.338, 2.895, 6.004], [4.619, 1.369, 13.898], [3.696, 6.766, 9.881], [6.836, 5.442, 10.334], [3.351, 7.867, 7.6], [0.69, 3.065, 5.872], [9.98, 10.101, 7.376], [4.397, 5.188, 6.115], [5.118, 10.245, 9.816], [5.9, 9.049, 9.083], [2.303, 1.098, 14.938], [5.934, 4.643, 5.912], [2.359, 10.478, 5.849], [3.961, 5.355, 7.683], [3.424, 9.337, 5.427], [2.252, 0.192, 7.481], [2.692, 1.472, 5.254], [4.458, 0.77, 8.689], [8.807, 7.499, 6.574], [10.143, 7.243, 7.437], [4.354, 6.725, 5.5], [0.278, 7.895, 9.9], [8.599, 3.468, 10.4], [0.681, 5.362, 15.192], [9.003, 0.622, 8.157], [7.481, 0.161, 7.727], [2.314, 7.849, 11.737], [3.962, 5.098, 23.337], [5.112, 3.346, 23.762], [8.05, 8.5, 19.728], [5.631, 3.455, 18.233], [0.158, 7.02, 18.4], [0.571, 10.363, 17.979], [10.361, 3.356, 23.766], [1.595, 10.358, 20.051], [4.091, 6.847, 19.771], [1.572, 3.414, 19.996], [2.669, 3.354, 23.713], [4.446, 5.142, 17.928], [5.432, 5.098, 21.948], [9.738, 7.3, 16.676], [9.26, 3.329, 19.898], [5.431, 8.599, 21.946], [10.358, 10.355, 23.761], [5.51, 10.419, 18.289], [7.916, 10.354, 23.712], [7.958, 8.603, 21.754], [5.432, 1.601, 21.943], [6.771, 3.386, 20.039], [2.667, 10.351, 23.709], [9.644, 9.057, 18.718], [9.946, 3.067, 16.535], [2.711, 1.606, 21.754], [9.686, 1.227, 18.663], [2.709, 8.605, 21.749], [6.848, 1.573, 18.1], [5.109, 10.35, 23.758], [5.106, 6.848, 23.761], [9.282, 6.866, 19.915], [5.572, 6.854, 18.242], [1.297, 10.356, 22.236], [2.947, 1.688, 19.621], [7.96, 5.102, 21.756], [10.357, 6.852, 23.762], [1.763, 5.415, 17.742], [7.915, 6.856, 23.712], [5.714, 7.169, 16.183], [6.55, 3.35, 22.236], [8.041, 1.695, 19.678], [1.3, 3.356, 22.238], [4.297, 8.572, 18.003], [6.77, 6.822, 20.047], [7.961, 1.605, 21.755], [7.038, 10.364, 20.111], [7.919, 3.354, 23.713], [2.969, 5.155, 19.524], [3.959, 8.599, 23.334], [9.21, 8.603, 23.34], [8.262, 5.101, 19.648], [6.546, 6.85, 22.237], [9.213, 5.102, 23.34], [2.665, 6.855, 23.705], [3.965, 1.6, 23.337], [1.569, 6.847, 20.071], [0.118, 3.113, 18.353], [6.548, 10.351, 22.236], [0.181, 8.605, 21.95], [4.098, 3.454, 19.76], [7.032, 5.13, 18.019], [1.65, 8.549, 17.999], [6.828, 8.689, 18.157], [9.213, 1.605, 23.341], [2.929, 8.606, 19.608], [0.183, 1.609, 21.95], [2.71, 5.1, 21.752], [1.295, 6.854, 22.233], [0.029, 10.12, 16.166], [4.115, 10.391, 19.77], [0.181, 5.104, 21.948], [5.714, 3.282, 16.092], [3.96, 1.976, 15.967], [0.676, 2.851, 14.557], [4.852, 5.298, 15.009], [0.698, 8.105, 14.867], [2.841, 3.97, 15.695], [7.76, 6.846, 12.295], [4.345, 1.743, 18.055], [5.146, 10.427, 16.322], [10.263, 7.957, 12.413], [8.262, 9.302, 16.276], [8.223, 1.427, 12.028], [6.667, 2.577, 13.723], [8.878, 5.172, 16.004], [9.818, 5.091, 18.292], [4.167, 8.563, 15.83], [1.697, 1.667, 17.988]]}, "structure_after_r2SCAN": {"cell_angstrom": [10.5, 10.5, 29.0], "elements": "O O O O O Si Si Si Si O Si Si O O O O O O O O Si Si O O Si Si O O O O Si O O Si Si O O Si O O Si Si Si Si O Si O O O O O O Si Si O O O Si O O O O O Si O O O O O Si O O Hf O Hf Hf Hf Hf O O O O O O O O O O O Hf O O O O O O O O O O O O O O Hf Hf Hf O O O O O Hf Hf Hf O O O O O Hf Hf Hf Hf Hf Hf O Hf O Hf Hf O O O O O Hf Hf O O Hf O O O O Lu Sr Sr Sr O O O O O Sr O Sr Sr O Lu O", "tags": "01101001111001001110010101100011110000111111101110000111000000000011100122111121112121122122212112121221121221212121121212212222112211112122211211111111111111111", "positions_angstrom": [[1.5, 6.109, 8.569], [9.224, 3.844, 12.98], [0.171, 2.27, 11.372], [9.453, 1.032, 5.242], [0.975, 10.203, 11.32], [4.208, 8.184, 6.247], [9.647, 2.476, 6.037], [8.682, 8.302, 12.645], [0.927, 8.586, 11.311], [4.066, 9.489, 10.706], [8.048, 4.848, 9.454], [3.072, 6.487, 8.436], [7.533, 4.379, 7.938], [8.498, 8.366, 14.208], [8.498, 3.562, 5.623], [2.8, 2.696, 7.561], [2.078, 1.503, 9.739], [2.539, 1.644, 12.257], [5.195, 7.32, 11.815], [9.347, 2.106, 7.6], [7.524, 4.675, 6.352], [9.216, 2.951, 11.675], [7.769, 8.031, 7.681], [3.085, 7.755, 15.554], [6.704, 9.218, 7.71], [0.068, 6.774, 8.894], [8.175, 9.629, 11.85], [3.265, 4.152, 5.477], [8.193, 6.123, 5.967], [9.105, 8.671, 5.441], [1.423, 1.262, 11.185], [6.263, 5.263, 12.942], [8.925, 0.546, 9.771], [2.223, 6.411, 15.948], [9.963, 10.041, 5.753], [0.976, 9.902, 5.234], [5.645, 8.907, 6.526], [2.952, 1.328, 8.426], [6.297, 0.591, 10.633], [3.288, 10.335, 14.066], [6.518, 6.252, 11.724], [3.864, 7.897, 11.061], [7.873, 0.458, 11.028], [3.233, 1.417, 13.722], [9.377, 5.812, 9.406], [2.338, 2.895, 6.004], [4.611, 2.274, 13.826], [3.67, 6.807, 9.888], [6.796, 5.551, 10.247], [3.351, 7.867, 7.6], [0.69, 3.065, 5.872], [9.98, 10.101, 7.376], [4.397, 5.188, 6.115], [5.154, 10.291, 9.81], [5.918, 9.066, 9.095], [2.307, 2.14, 14.848], [5.934, 4.643, 5.912], [2.359, 10.478, 5.849], [3.961, 5.355, 7.683], [3.424, 9.337, 5.427], [2.252, 0.192, 7.481], [2.692, 1.472, 5.254], [4.458, 0.77, 8.689], [8.807, 7.499, 6.574], [10.143, 7.243, 7.437], [4.354, 6.725, 5.5], [0.386, 8.004, 9.904], [8.576, 3.57, 10.302], [0.876, 6.461, 15.063], [9.003, 0.622, 8.157], [7.481, 0.161, 7.727], [2.372, 7.957, 11.78], [4.187, 6.282, 23.178], [5.337, 4.531, 23.603], [8.306, 9.679, 19.572], [5.82, 4.568, 18.1], [0.387, 8.18, 18.304], [0.696, 11.51, 17.674], [10.587, 4.541, 23.607], [1.826, 11.54, 19.867], [4.303, 7.989, 19.64], [1.792, 4.56, 19.834], [2.895, 4.538, 23.554], [4.656, 6.285, 17.79], [5.657, 6.282, 21.789], [9.994, 8.446, 16.583], [9.489, 4.499, 19.744], [5.656, 9.784, 21.787], [10.583, 11.54, 23.602], [5.777, 11.573, 18.163], [8.141, 11.538, 23.553], [8.183, 9.788, 21.595], [5.658, 2.785, 21.784], [6.999, 4.559, 19.888], [2.892, 11.535, 23.55], [9.961, 10.195, 18.649], [10.104, 4.23, 16.408], [2.936, 2.79, 21.595], [9.935, 2.389, 18.53], [2.934, 9.789, 21.59], [7.069, 2.76, 17.959], [5.334, 11.534, 23.6], [5.332, 8.032, 23.602], [9.495, 8.025, 19.79], [5.797, 7.975, 18.155], [1.522, 11.54, 22.077], [3.125, 2.792, 19.456], [8.185, 6.286, 21.598], [10.583, 8.037, 23.603], [1.963, 6.449, 17.608], [8.14, 8.041, 23.553], [5.924, 8.296, 16.078], [6.775, 4.534, 22.078], [8.284, 2.87, 19.523], [1.525, 4.541, 22.079], [4.564, 9.732, 17.948], [7.0, 8.004, 19.897], [8.187, 2.79, 21.596], [7.269, 11.533, 19.934], [8.144, 4.538, 23.554], [3.204, 6.285, 19.38], [4.184, 9.783, 23.176], [9.435, 9.787, 23.181], [8.475, 6.26, 19.5], [6.771, 8.034, 22.078], [9.438, 6.287, 23.182], [2.89, 8.039, 23.546], [4.19, 2.784, 23.178], [1.799, 8.049, 19.897], [0.346, 4.299, 18.199], [6.773, 11.536, 22.077], [0.406, 9.789, 21.791], [4.315, 4.579, 19.608], [7.233, 6.28, 17.866], [1.915, 9.763, 17.745], [7.105, 9.83, 17.987], [9.438, 2.79, 23.182], [3.136, 9.799, 19.455], [0.408, 2.793, 21.791], [2.936, 6.284, 21.593], [1.52, 8.038, 22.074], [-0.054, 11.189, 15.938], [4.361, 11.547, 19.654], [0.406, 6.288, 21.789], [5.802, 4.309, 15.992], [3.98, 3.062, 15.884], [0.755, 3.938, 14.416], [5.109, 6.341, 14.901], [0.982, 9.074, 14.765], [3.012, 5.031, 15.541], [7.896, 7.093, 11.929], [4.546, 2.835, 17.926], [5.439, 11.5, 16.176], [10.331, 8.184, 12.437], [8.28, 10.028, 15.91], [8.161, 1.71, 12.024], [6.832, 3.185, 13.951], [9.036, 6.381, 15.89], [10.031, 6.269, 18.167], [4.323, 9.632, 15.832], [1.923, 2.804, 17.744]]}, "run_times": ["melt and quench of 2 cells with the learned potential PET-MAD, 64 runs (161 atoms): 2,335 to 5,266 s each on 4 vCPUs (AMD EPYC, Intel Xeon).", "r²SCAN relaxation, 128 runs (161 atoms): 110 to 1,275 s each on 16 vCPUs (AMD EPYC, Intel Xeon).", "HSE06 single point, 4 runs (161 atoms): 382 to 676 s each on 16 vCPUs (AMD EPYC)."]}